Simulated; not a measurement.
{"formula": "Cr3Fe3GeAs2", "space_group": "P-62m", "property": "plasma frequency and Fermi velocity", "method": {"name": "r²SCAN", "program": "The DFT code and BoltzTraP2 26.3.1", "known_error": "In our tests on 28 metals, its plasma frequencies missed the measured ones by 13% in the median and were mostly too high, most of all in the magnets Fe and FeSn, at 1.7 and 2.6 times the measured."}, "notes": ["BoltzTraP2 interpolated the bands from 144 irreducible k-points. The sums over the Fermi surface are at 300 K, without spin–orbit coupling. The plasma frequency is Drude's, unscreened. All electrons are taken to have one mean free path λ, which isn't calculated. Correlations that make electrons heavier are left out.", "These are the figures of the magnetic order that is given, and can change much with that order.", "The remaining notes are on the crystal's structure and ground state.", "r²SCAN puts the magnetic metals Cr, Fe and Co too low in energy beside many of their compounds, so one that has been made can seem unstable, most of all where that element is among its competing phases.", "r²SCAN can give a metal moments that are too large, or that the real one lacks, and can choose the wrong order.", "r²SCAN's large moments on Cr made several metals' volumes over 5% too large in our tests."], "values": {"plasma_frequency_eV": 3.15, "rms_fermi_velocity_1e5_m_per_s": 2.95, "resistivity_times_mean_free_path_1e-16_ohm_m2": 18.4, "lowest_plasma_frequency_eV": 2.67, "highest_plasma_frequency_eV": 3.93, "resistivity_times_mean_free_path_along_best_axis_1e-16_ohm_m2": 13.7, "resistivity_times_mean_free_path_along_worst_axis_1e-16_ohm_m2": 22.2, "spin_polarisation_of_current_percent": -65}, "structure": {"cell": {"a": 6.143, "c": 3.919}, "sites": [["Cr", "3f", 0.4227, 0, 0], ["Fe", "3g", 0.7639, 0, 0.5], ["Ge", "1a", 0, 0, 0], ["As", "2d", "1/3", "2/3", 0.5]], "relaxed_in": "r²SCAN", "starting_structure": "a calculated one from the Materials Project"}, "ground_state": {"method": "r²SCAN", "program": "dft", "energy_above_hull_meV_per_atom": 114, "magnetic_order": "ferrimagnetic"}, "notes_on_the_results": {"notes": ["The plasma frequency is 2.67 eV in the ab plane and 3.93 along c, with a root mean square of 3.15.", "The resistivity times λ is 22.2 × 10⁻¹⁶ Ω m² in the ab plane and 13.7 along c, with a harmonic mean of 18.4.", "The mean plasma frequency is 1.32 eV for the majority spin and 2.86 eV for the minority spin, which add in squares. In these sums the two spins have 0.43 and 0.19 states per eV and atom, with root-mean-square velocities of 1.49 and 4.80 × 10⁵ m/s. With one relaxation time, the current's spin polarisation is 65%, in favour of the minority spin."]}, "run_times": {"this_property": ["r²SCAN single point with band energies, 3 runs (9 atoms, 832 k-points, spin-polarised): from 21 s (bands at 70 k-points) to 42 s (bands at 320 k-points) on 16 vCPUs (Intel Xeon), summing to 90 s.", "BoltzTraP2, band interpolation and Boltzmann transport, 2 runs (9 atoms): 8 s (11 bands, 144 irreducible k-points) and 10 s (10 bands, 70 irreducible k-points) on 4 vCPUs (Intel Xeon).", "Together these used 25 vCPU-minutes."]}}